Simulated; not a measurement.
{"formula": "Li2Mn2Cl7", "space_group": "C2/m", "property": "orbital make-up of the electronic states", "method": {"name": "r²SCAN+U+rVV10 (U = 1.7 eV on Mn), with Löwdin's projections of the states", "program": "our DFT code", "known_error": "In our tests on eleven compounds of Cr to Ni, VASP's U, which acts on other orbitals than our DFT code's, gave the d states 1 to 9 points more of the valence edge, in one made the lowest empty state another band's, and moved the d states' centre up by up to 0.4 eV and the anion's p down by up to 0.6 in the five where those were compared, while another choice of orbitals often changes a share by 10 to 60% of itself."}, "notes": ["Our DFT code projects the states on free atoms' orbitals, made orthogonal by Löwdin's method, and our own script averages over energy, so counts and shares are approximate.", "A shell's centre is the mean energy of the middle 80% of its filled states, over all its element's atoms, and its marks are the means around their 10% and 90% points. Its count includes its share of the bonds, so a formally empty shell has one too.", "Energies are from the valence-band top, and states are counted down to −12 eV, or −17 for Cl 3p. A shell may have gaps between its marks, so its centre is a mean and needn't be a level. Weight in a distant band can pull a mark far out, and the centre too.", "The U lowers the filled states of the shell that it acts on and raises the empty ones, so these figures depend on its size.", "The shares of the highest filled and the lowest empty state are means over any states that are degenerate with them. Those within 0.3 eV can differ, since a flatter band nearby can outweigh that state.", "The rest of the states lies in shells that aren't named, such as most elements' outer s, or in no orbital, as between the atoms. Most metals' empty p shells aren't projected on, so their neighbours' counts and shares take in part of that weight.", "The remaining notes are on the crystal's structure and ground state.", "In our tests on five chlorides and bromides, the gap in r²SCAN with a U was up to 1.5 eV too narrow.", "r²SCAN+U+rVV10 can choose the wrong magnetic order, or give one to a crystal that really has none."], "values": {"filled_shells": {"Mn 3d": {"electrons_per_atom": 5.1, "centre_eV": -3.28, "lower_mark_eV": -4.3, "upper_mark_eV": -0.9}, "Cl 3p": {"electrons_per_atom": 5.6, "centre_eV": -2.14, "lower_mark_eV": -4.1, "upper_mark_eV": -0.8}}, "shares_within_0.3_eV_of_the_valence_band_top_percent": {"Cl 3p": 64, "Mn 3d": 32, "the rest": 4}, "shares_within_0.3_eV_of_the_conduction_band_bottom_percent": {"Cl 3p": 61, "Mn 3d": 36, "the rest": 3}, "shares_of_the_highest_filled_state_percent": {"Cl 3p": 67, "Mn 3d": 29, "the rest": 4}, "shares_of_the_lowest_empty_state_percent": {"Cl 3p": 57, "Mn 3d": 39, "the rest": 4}}, "structure": {"cell": {"a": 7.473, "b": 11.383, "c": 6.312, "beta": 92.88}, "sites": [["Li", "4g", 0, 0.2791, 0], ["Mn", "4i", 0.2873, 0, 0.3692], ["Cl", "2c", 0, 0, 0.5], ["Cl", "4i", 0.4081, 0, 0.7397], ["Cl", "8j", 0.2443, 0.1876, 0.2281]], "relaxed_in": "r²SCAN+U+rVV10 (U = 1.7 eV on Mn)", "starting_structure": "a calculated one from the Alexandria database"}, "ground_state": {"method": "r²SCAN+U+rVV10", "program": "our DFT code", "energy_above_hull_meV_per_atom": 90, "magnetic_order": "antiferromagnetic"}, "run_times": {"this_property": ["Our DFT code, r²SCAN+U+rVV10 single point with density of states (44 atoms, 4×4×4 k-mesh, 7×7×7 k-mesh for the density of states, spin-polarised): 9.7 min on 16 vCPUs (Intel Xeon)."]}}